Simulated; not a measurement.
{"property": "adsorption energy beyond DFT", "adsorbate": "HF", "adsorbate_name": "hydrogen fluoride", "adsorbate_formula": "HF", "surface": "amorphous SiO₂ with 4.1 OH per nm²", "series": ["Adsorption of the hydrides of C, N, O and F on amorphous SiO₂ with 4.1 OH per nm², changing the element", "Adsorption of the hydrogen halides on amorphous SiO₂ with 4.1 OH per nm², changing the halogen", "Adsorption of fluorinating gases on amorphous SiO₂ with 4.1 OH per nm², changing the gas", "Adsorption of HF on hydroxylated amorphous oxides, changing the oxide", "Adsorption of HF on hydroxylated SiO₂, changing its form and face", "Adsorption of HF on the metals, nitrides and oxides that meet in selective deposition, changing the surface", "Adsorption of HF on amorphous SiO₂, changing how the surface is ended"], "definition": "The energy of the slab with one adsorbate, less those of the relaxed clean slab and the free adsorbate, so that a negative one means binding. It has no zero-point, thermal or spin–orbit term.", "slab": "The slab was cut from a glass that the learned potential PET-MAD-S 1.6 quenched from the melt, and that r²SCAN+rVV10 relaxed to zero stress. Its lower part is held, and the cut bonds there are capped with H or OH. That potential chose which silanols to condense, and annealed the top, and r²SCAN+rVV10 then chose among several forms. Its cell has 60 O, 29 Si and 12 H, and one adsorbate on one side, which is 0.69 per nm².", "structures": "A value beyond DFT is from single points on r²SCAN+rVV10's lattice and structures, and not at its own minimum. The structure with the adsorbate is the lowest found in which it stays whole, from poses that learned potentials proposed. No atom of it is within bonding distance of the surface. It donates 1 hydrogen bond and accepts 1 hydrogen bond.", "methods": {"RPA": "Exact exchange and the RPA's correlation on PBEsol's orbitals, with PAW, cutoffs of 570 eV for the orbitals and 200 eV for the response, and the DFT code's own corrections for that cutoff and for the mesh. It takes the whole slab, without spin, in a cell 22 Å high, with the Γ point, and the free adsorbate in a box. rSE adds renormalised single excitations.", "CCSD(T)-corrected": "The slab's value in RPA+rSE, plus CCSD(T)'s less RPA+rSE's on the slab's atoms that lie round the adsorbate, which are cut alike from the clean slab. With H on their 15 cut bonds they make a cluster of 2 separate pieces, H16O10Si8 and H2O. CCSD(T) is MP2, extrapolated from triple- and quadruple-zeta sets with half of the counterpoise correction, plus its difference from MP2 in the smaller set, with frozen cores, frozen natural orbitals and a tolerance of 1 meV. The sets are correlation-consistent, with diffuse functions on F and O. The cluster's RPA is extrapolated like its MP2, and its functionals take the larger set.", "the functionals": "Plane-wave PAW DFT, with a dipole correction and Gaussian smearing of 0.01 eV, extrapolated to none. r²SCAN+rVV10 relaxed the slabs at a cutoff of 570 eV with the Γ point. rev-vdW-DF2, RPBE-D3, HSE06-D3 and ωB97M-V are self-consistent single points on those structures, at 510 eV (570 for ωB97M-V). D3 is the dftd3 library's, with zero damping for RPBE and Becke–Johnson damping for HSE06. The free adsorbate is in a box, at Γ. The DFT code's cutoffs are the middle of a smooth edge, and its single points have its search for lower electronic states. The slab's runs have no spin, and that with the adsorbate was tested for a magnetic state."}, "known_errors": {"beyond DFT": "This sort of face and adsorbate is unchecked against measurements. Against 14 measured energies of small molecules on hydroxylated silica, CCSD(T)-corrected erred by 0.43 eV (79%) on average, nearly all by binding too strongly, which missed our marks; r²SCAN+rVV10 erred by 0.51 eV (95%) in the same cases. All but one set a powder against the best site of one patch of glass, which is a hollow or a strained Si. In tests of convergence alone, a finer mesh or a higher response cutoff moved the RPA by 0.01 eV (1%) on average. A larger cluster moved the corrected value by 0.01 eV (1%). It also keeps the difference between RPA+rSE in plane waves and in Gaussians, which was 0.02 eV (2%) on average and 0.09 eV at most.", "the functionals": "Against 14 measured energies of small molecules on hydroxylated silica, r²SCAN+rVV10 failed our check. It missed them by 0.51 eV on average (95% of their mean), mostly binding too strongly, and changes between like cases by 0.30 eV (326%). The other methods' errors in the energies were 83% in rev-vdW-DF2, 78% in RPBE-D3, 101% in HSE06-D3 and 93% in ωB97M-V. All but one of those cases set a powder against the best site of a small patch of glass, which has deep hollows and strained Si. They leave out additions across a Si–O bond, by a rule made after the first results. On quartz, the one crystal, r²SCAN+rVV10's error was 5%. None of those adsorbates had F. In 76 adsorptions of molecules on silicon and, less often, its oxide and nitride, mostly weak ones, the mean differences from our values corrected to CCSD(T) were 8% (0.05 eV) for r²SCAN+rVV10, 10% for rev-vdW-DF2, 12% for ωB97M-V, 15% for RPBE-D3 and 17% for HSE06-D3. In 70 random cases, two searches that were at least as thorough as this one differed by over 0.05 eV in five (by up to 1.2 eV, or about 50%), and in a sixth only one of them found a minimum with the molecule whole. So a lower structure is missed in a few per cent or more. In 25 cases, 1.3 to 2 times the area moved the energy by 0.02 eV on average (1%), and 0.19 at most. In 27 cases on nine crystalline faces, a slab half as thick again moved it by 0.01 eV on average (1%) and 0.08 at most, but on rutile TiO₂(110) the thickness moved it by up to 0.3 eV (12%). "}, "notes": ["This is one patch of 1.5 nm² of one glass, whose sites differ from each other and from other patches'. It has strained small rings, and hollows about 5 Å deep.", "The energies here count from a higher, metastable form."], "adsorption_energy_eV": {"CCSD(T)-corrected": -0.63, "RPA+rSE": -0.67, "RPA": -0.55, "r²SCAN+rVV10": -0.73, "rev-vdW-DF2": -0.69, "RPBE-D3": -0.6, "HSE06-D3": -0.68, "ωB97M-V": -0.65}, "agreement": "All the methods agree on the sign.", "by_how_much_each_binds_more_than_that_CCSD(T)_value_percent": {"RPA+rSE": 6, "RPA": -13, "r²SCAN+rVV10": 16, "rev-vdW-DF2": 10, "RPBE-D3": -5, "HSE06-D3": 8, "ωB97M-V": 3}, "parts_of_RPA+rSE_eV": {"without_correlation": -0.16, "RPA_correlation": -0.39, "single_excitations": -0.12}, "the_cluster": {"adsorption_energy_on_it_alone_eV": {"r²SCAN+rVV10": -0.72, "ωB97M-V": -0.64, "Hartree–Fock": -0.34, "MP2": -0.61, "RPA": -0.53, "RPA+rSE": -0.65, "CCSD(T)": -0.61}, "the_slab's_CCSD(T)_value_with_r²SCAN+rVV10_in_place_of_RPA+rSE_eV": -0.62, "whole_counterpoise_correction_of_extrapolated_MP2_eV": 0.012, "largest_T1_diagnostic": 0.012, "structure": {"about": "In Å, with z along the outward normal. The cluster's last 15 H are its caps.", "adsorbate": ["F 0.00 0.00 0.00", "H -0.49 -0.82 0.07"], "cluster": ["O -0.91 0.15 -4.05", "Si 0.70 0.17 -3.93", "Si -2.20 -0.76 -3.71", "Si 1.41 -2.86 -3.46", "O 1.34 -1.23 -3.38", "O -0.08 -3.40 -3.23", "O 1.11 1.43 -2.97", "Si -1.02 -4.62 -2.80", "Si 0.58 2.98 -2.85", "O -1.93 -1.31 -2.21", "O -2.08 -3.97 -1.71", "O -0.93 2.99 -2.26", "Si -2.36 -2.45 -1.18", "Si -5.26 -1.29 -0.72", "O -3.89 -2.22 -0.77", "Si -1.45 3.45 -0.76", "O -1.36 -2.15 0.10", "H -1.44 -2.66 0.91", "O -4.27 1.96 0.02", "H -3.35 1.81 0.31", "O -1.54 2.16 0.23", "H -0.91 1.42 0.17", "H 1.17 0.42 -5.32", "H -2.28 -1.93 -4.62", "H -3.48 -0.03 -3.83", "H 1.85 -3.32 -4.80", "H 2.26 -3.50 -2.43", "H -1.72 -5.14 -4.00", "H -0.24 -5.78 -2.29", "H 0.79 3.59 -4.19", "H 1.30 3.93 -1.97", "H -5.48 -0.48 -1.94", "H -6.32 -2.33 -0.65", "H -5.30 -0.44 0.50", "H -2.83 4.01 -0.85", "H -0.55 4.50 -0.24", "H -4.35 2.76 -0.51"]}}, "run_times": ["r²SCAN+rVV10 and ωB97M-V on capped clusters or the free adsorbate, in a quadruple-zeta basis, in the DFT code (39 atoms): 10 s on one H100.", "r²SCAN+rVV10 and ωB97M-V on capped clusters or the free adsorbate, in a quadruple-zeta basis, in the DFT code (2 atoms): 3 s on 16 vCPUs (AMD EPYC).", "MP2 on capped clusters or the adsorbate, in triple- and quadruple-zeta bases, in the DFT code (37 atoms): 107 s on one H100.", "MP2 on capped clusters or the adsorbate, in triple- and quadruple-zeta bases, in the DFT code (2 atoms): 3 s on 16 vCPUs (AMD EPYC).", "the RPA on PBEsol's orbitals, for capped clusters or the adsorbate, in triple- and quadruple-zeta bases, in the DFT code (39 atoms): 97 s on one H100.", "the RPA on PBEsol's orbitals, for capped clusters or the adsorbate, in triple- and quadruple-zeta bases, in the DFT code (2 atoms): 4 s on 16 vCPUs (AMD EPYC).", "CCSD(T) on capped clusters or the free adsorbate, in a triple-zeta basis, in the DFT code (39 atoms): 29 s on one H200.", "CCSD(T) on capped clusters or the free adsorbate, in a triple-zeta basis, in the DFT code (2 atoms): 2 s on 16 vCPUs (AMD EPYC).", "the RPA on PBEsol's orbitals, in the DFT code, 2 runs (101 to 103 atoms): 56 to 61 s each on one H200.", "the RPA on PBEsol's orbitals, in the DFT code (2 atoms): 12 s on one H100."]}